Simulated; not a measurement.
{"formula": "Na2CuIrF7", "space_group": "Imma", "property": "Mössbauer parameters", "of": {"nucleus": "193Ir"}, "method": {"name": "r²SCAN", "program": "dft", "known_error": "These runs use the DFT code's usual PAW data, as the ground state did."}, "notes": ["The hyperfine field rests on the calculated magnetic order, leaves out its orbital and dipolar parts, which can be as large, and isn't given as a value. It has hardly been tested at this nucleus, and may be several times off.", "Spin–orbit coupling is left out, which can move the gradients at and beside Ir. In our tests it moved some heavy elements' by next to nothing, and Bi's in Bi₂Se₃ by over half.", "The gradients are those of the magnetic state, whose order, uneven filling of the orbitals or slight distortion can give a site a gradient or an asymmetry that the structure's symmetry forbids.", "The remaining notes are on the crystal's structure and ground state.", "The ground state's two gaps alone don't show whether spin–orbit coupling has inverted the bands.", "With spin–orbit coupling a gap in r²SCAN is usually too narrow, unless the bands are inverted, so it needn't be nearer the real one than the gap without.", "r²SCAN can choose the wrong magnetic order, or give one to a crystal that really has none."], "caution": "The crystal's structure or ground state is in some doubt; see the notes after the results.", "values": {"sites": {"Ir": {"isomer_shift_mm_per_s": -2.79, "quadrupole_splitting_mm_per_s": -1.12, "Vzz_1e21_V_per_m2": -6.97, "asymmetry": 0.52, "Vzz_axis": "at 64° to its shortest bond (to F)", "contact_hyperfine_field_T": null}}}, "structure": {"cell": {"a": 7.155, "b": 10.46, "c": 7.434}, "sites": [["Na", "4a", 0, 0, 0], ["Na", "4c", 0.25, 0.25, 0.25], ["Cu", "4d", 0.25, 0.25, 0.75], ["Ir", "4b", 0, 0, 0.5], ["F", "4e", 0, 0.25, 0.8236], ["F", "8h", 0, 0.0974, 0.2653], ["F", "16j", 0.2163, 0.1177, 0.5455]], "relaxed_in": "r²SCAN", "starting_structure": "a calculated one from the Open Quantum Materials Database"}, "ground_state": {"method": "r²SCAN", "program": "dft", "energy_above_hull_meV_per_atom": 29, "magnetic_order": "antiferromagnetic"}, "notes_on_the_results": {"notes": ["The parameters are for atoms at rest. Velocities are for the γ ray of 73 keV. The splitting has the sign of eQVzz, for the ground level's tabulated quadrupole moment Q of +751 mb (Stone, IAEA, INDC(NDS)-0833, 2021).", "At Ir the calculation gives a contact hyperfine field of zero.", "By Löwdin's projections in the DFT code, Ir's d orbitals hold 7.11 electrons, and dxy + dx²−y² − (dxz + dyz)/2 − dz² is −0.41, with z along the axis of Vzz. These counts move charge from anions to cations, so they compare only between sites with like neighbours, and to about 0.03 electron. A positive imbalance makes Vzz more positive, but uneven p orbitals, which aren't counted, often outweigh it.", "The isomer shift is against Ir metal, from the density at the nucleus by a straight line that is fitted to the measured shifts of 7 sites. So few sites make the known error itself unsure, and five of them are complex ions, which we calculated in salts of our own choice.", "The remaining notes are on the crystal's structure and ground state.", "Without a U, the gap in r²SCAN of a compound with moments on an open d shell can be several times too narrow."]}, "run_times": {"this_property": ["r²SCAN single point with electric field gradients (22 atoms, 144 k-points, spin-polarised): 2.3 min on 4 vCPUs (Intel Xeon).", "r²SCAN single point (22 atoms, 144 k-points, spin-polarised): 46 s on 16 vCPUs (Intel Xeon).", "Together these used 21 vCPU-minutes."]}}